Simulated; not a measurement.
{"formula": "AgInSe0.5S1.5", "space_group": "I-42d", "property": "random alloy", "of": {"alloy": "AgIn(Se1-xSx)2", "x": 0.75}, "method": {"name": "r²SCAN+rVV10 on a special quasirandom cell of 96 atoms, at 0 K and without the entropy of mixing; the gap is HSE06's without spin–orbit coupling, self-consistent on one k-point, plus what a dense mesh adds in the end members, and with degenerate band edges averaged", "program": "The DFT code, and icet 4.0 for the arrangement", "known_error": "In our tests on 14 alloys of tetrahedral semiconductors, the gap (with spin–orbit coupling, where that was calculated) was on average 0.2 eV narrower than the measured one (mostly at low temperature); outside the nitrides the bowing was on average 0.1 eV off, and usually too small; and six alloys' interaction parameters lay on average 0.03 eV from those fitted to phase diagrams, usually above."}, "notes": ["The gap with spin–orbit coupling is HSE06's, less the 0.02 eV that the coupling takes from the end members' gaps in r²SCAN+rVV10, in proportion.", "The distances are means over each shared site's 4 nearest atoms.", "The formation energy is relative to fcc Ag, fcc In, orthorhombic S₈ and trigonal Se."], "values": {"band_gap_eV": 1.33, "band_gap_with_spin_orbit_eV": 1.31, "gap_type": "direct", "valence_top_at": "Γ", "conduction_bottom_at": "Γ", "bowing_at_this_x_eV": 0.03, "end_members_gaps_in_this_structure_eV": {"AgInSe2": 0.93, "AgInS2": 1.48}, "mixing_energy_meV_per_atom": 1.8, "interaction_parameter_eV_per_shared_site": 0.02, "formation_energy_eV_per_atom": -0.538, "density_g_per_cm3": 5.15, "volume_Å3_per_atom": 25.0, "volume_above_vegards_law_percent": -0.2, "mean_nearest_neighbour_distances_Å": {"Ag–Se": 2.66, "Ag–S": 2.54, "In–Se": 2.58, "In–S": 2.48}}, "structure": {"cell": {"a": 5.926, "c": 11.392}, "sites": [["Ag", "4a", 0, 0, 0], ["In", "4b", 0, 0, 0.5], [{"Se": 0.25, "S": 0.75}, "8d", 0.2588, 0.25, 0.125]], "relaxed_in": "r²SCAN+rVV10", "starting_structure": "one between the relaxed AgInSe2 and AgInS2, both begun in the structure of AgInSe2, which is a measured one from the Crystallography Open Database"}, "ground_state": {"method": "r²SCAN+rVV10", "program": "dft", "energy_above_hull_meV_per_atom": 8}, "notes_on_the_results": {"notes": ["Among measured and predicted phases the hull is of AgIn5S8 (F-43m), Ag2Se (P2_12_12_1) and AgInSe2 (I-42d), and lies 6 meV per atom below the end members in this structure, from which the mixing energy is taken.", "The structure is the supercell's average, in AgInSe2's symmetry, and the atoms lie up to 0.32 Å from its sites. A learned potential took the relaxation's first steps, and DFT finished it.", "Another structure of this formula, one from OQMD in space group C2, is level with the crystal, and has nearly the same volume."]}, "run_times": {"this_property": ["r²SCAN+rVV10 single point, 5 runs (8 atoms): from 6 s (75 k-points, spin-polarised, light settings) to 20 s (200 k-points) on 4 vCPUs, summing to 59 s.", "r²SCAN+rVV10 relaxation (8 atoms, 75 k-points, 5 steps): 15 s on 4 vCPUs (Intel Xeon 6975P-C).", "r²SCAN+rVV10 single point with band energies, 3 runs (8 atoms, 5×5×5 k-mesh): from 12 s to 35 s (both of those: bands at 3 k-points) on 4 vCPUs, summing to 62 s.", "The learned potential PET-MAD, first guess at the structure, which DFT may not use (8 atoms): 17 s on 4 vCPUs (AMD EPYC).", "r²SCAN+rVV10 single point, 5 runs (8 atoms): from 9 s (75 k-points, spin-polarised) to 14 s (96 k-points) on 4 vCPUs (AMD EPYC), summing to 55 s.", "r²SCAN+rVV10 relaxation (8 atoms, 5×5×5 k-mesh, 5 steps): 14 s on 4 vCPUs (AMD EPYC).", "r²SCAN+rVV10 relaxation (96 atoms, 2×2×2 k-mesh, 4 steps): 2.2 min on 16 vCPUs (AMD EPYC).", "r²SCAN+rVV10 single point with band energies, 4 runs (8 atoms): from 7 s (12 k-points, bands at 1 k-point) to 17 s (147 k-points, bands at 70 k-points) on 4 vCPUs (AMD EPYC), summing to 41 s.", "r²SCAN+rVV10 single point with band energies (96 atoms, 1 k-point, bands at 1 k-point): 29 s on 16 vCPUs (AMD EPYC).", "The learned potential PET-MAD, relaxations of the shaken end members, with the choice of their supercell (96 atoms): 3.4 min on 4 vCPUs (AMD EPYC).", "HSE06 single point with band energies, 4 runs (8 atoms, bands at 1 k-point): from 12 s to 17 s (both of those: 75 k-points) on 16 vCPUs (AMD EPYC), summing to 58 s.", "icet and the learned potential PET-MAD, search for a special quasirandom structure, and its relaxation to start DFT from (96 atoms): 43 s on 4 vCPUs (AMD EPYC).", "r²SCAN+rVV10+SOC single point with band energies, 2 runs (8 atoms, 12 k-points, bands at 1 k-point): 14 to 22 s each on 4 vCPUs (AMD EPYC).", "HSE06 single point with unfolded bands (96 atoms, 1 k-point, bands at 1 k-point): 13 min on 32 vCPUs (AMD EPYC).", "Together these used 8.4 vCPU-hours.", "Its runs, timed or not, include those on its pure end members."]}}